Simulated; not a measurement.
{"material": "amorphous Zn₅₅Sn₃₀Ga₁₅ oxide", "nominal_atomic_percent": {"Ga": 6.32, "O": 57.89, "Sn": 12.63, "Zn": 23.16}, "how_its_cells_were_made": "The learned potential PET-MAD-S 1.6 cooled 6 melts of about 97 atoms (starting temperature 3200 to 3800 K) at 71 to 83 K/ps, with its pressure corrected to DFT's, to 45% of their starting temperature, and then to 300 K in a few ps. VASP, in r²SCAN+rVV10 without spin, then relaxed each glass's atoms and volume at 0 K. Springs kept the hot anions from pairing. So fast a quench leaves more disorder than a real glass has, and the composition may really crystallise or unmix.", "cell": "Number 2 of 6. One cell's values scatter about the glass's.", "atoms_in_the_cell": {"Ga": 6, "O": 56, "Sn": 12, "Zn": 23}, "structure": {"method": "A learned potential's quench, last relaxed in r²SCAN+rVV10 by our DFT code.", "cubic_cell_side_angstrom": 10.56, "positions_angstrom": {"Ga": [[9.74, 3.09, 4.47], [2.42, 6.87, 10.39], [3.81, 4.22, 1.18], [10.55, 0.52, 9.73], [7.96, 5.56, 9.25], [8.11, 2.67, 9.24]], "O": [[1.96, 8.19, 5.69], [7.77, 3.87, 0.15], [8.07, 6.0, 2.57], [9.46, 9.87, 0.08], [10.19, 7.82, 7.83], [8.83, 4.14, 5.56], [4.28, 5.35, 7.68], [7.39, 7.58, 4.9], [9.75, 2.53, 2.77], [9.61, 4.84, 8.65], [9.74, 6.57, 5.52], [0.74, 7.53, 0.42], [4.29, 0.15, 2.45], [4.5, 3.4, 10.26], [2.45, 2.94, 1.55], [1.66, 0.26, 2.69], [8.61, 2.11, 7.52], [3.1, 2.91, 6.54], [7.47, 1.87, 4.79], [4.17, 0.6, 10.34], [6.79, 1.52, 1.73], [4.5, 8.15, 3.44], [1.89, 8.29, 3.06], [4.69, 2.31, 4.39], [1.08, 3.35, 4.29], [3.06, 5.88, 1.36], [3.61, 8.37, 0.35], [4.97, 10.33, 4.98], [0.52, 5.94, 3.16], [6.26, 6.01, 10.2], [8.69, 6.91, 10.46], [7.46, 10.12, 3.64], [5.82, 1.7, 7.11], [2.38, 0.36, 5.28], [2.71, 7.79, 8.6], [6.33, 4.73, 5.48], [10.18, 1.45, 5.35], [10.41, 4.61, 1.0], [6.81, 8.81, 1.29], [3.35, 10.43, 7.59], [1.51, 10.53, 0.07], [9.76, 8.26, 2.64], [7.16, 1.13, 9.7], [1.67, 5.42, 6.81], [1.24, 2.77, 8.48], [7.54, 6.77, 7.77], [9.92, 9.22, 5.26], [3.48, 5.65, 4.73], [9.79, 2.2, 10.19], [2.04, 5.14, 9.62], [4.84, 7.72, 6.53], [6.99, 4.05, 8.28], [0.21, 0.08, 7.98], [5.25, 4.38, 2.34], [7.76, 9.83, 6.72], [5.86, 9.2, 9.01]], "Sn": [[0.42, 3.95, 9.8], [8.62, 0.2, 5.16], [8.64, 8.0, 6.56], [4.07, 1.25, 6.2], [7.19, 3.13, 6.42], [3.89, 9.43, 9.21], [5.97, 1.02, 3.52], [0.39, 7.66, 4.31], [2.81, 1.0, 1.18], [9.85, 6.47, 1.57], [3.11, 6.82, 6.78], [3.15, 9.64, 3.92]], "Zn": [[0.01, 1.9, 7.27], [6.67, 0.16, 8.06], [4.93, 8.83, 1.64], [8.03, 5.67, 4.55], [5.95, 6.14, 6.82], [1.24, 1.43, 4.14], [8.49, 2.74, 1.48], [4.88, 4.29, 4.24], [5.63, 1.89, 0.08], [7.68, 10.47, 0.68], [5.7, 8.49, 5.04], [2.79, 4.01, 8.09], [6.73, 7.87, 10.1], [3.17, 6.64, 3.1], [10.47, 5.9, 7.27], [9.94, 8.22, 9.63], [7.78, 8.25, 2.96], [0.67, 9.29, 1.53], [2.32, 4.23, 5.37], [5.29, 4.69, 9.14], [6.72, 5.17, 1.39], [0.93, 3.99, 2.47], [1.51, 9.7, 6.95]]}}, "density": {"method": "The volume that VASP's r²SCAN+rVV10 gave after the learned potential's quench.", "known_error": "It was 4% from the measured density (root mean square) in 45 oxide glasses and dense films.", "g_per_cm3": 5.98}, "thermal_conductivity": {"method": "Calculated by the harmonic theory of Allen and Feldman, in r²SCAN+rVV10 without spin, by our plane-wave PAW DFT code. That relaxed the cell's atoms again at its volume, to 0.003 eV/Å, and found its force constants by perturbation theory, at 500 eV and Γ. They were interpolated to 4×4×4 wavevectors, with the long-ranged forces of the Born charges. A mode's diffusivity sums its couplings to the others by the heat flux, and we gave that sum's delta function a Gaussian's standard deviation of 1 meV, which is four spacings of the lower half of the modes. The modes have Bose–Einstein statistics, and the structure is frozen at every temperature. Anharmonicity, the long free paths of sound waves, any electrons' heat and a film's interfaces are left out.", "known_error": "It usually reads low, and it failed its check on films. For about 55 bulk oxide glasses at room temperature, it gave a median 0.8 of the measured value, and 0.65 to 1.1 for eight in ten. About a quarter of those were measured as diffusivities, which we multiplied by our own heat capacities. For 19 oxide and nitride films the median was 0.8 too, but that range was 0.5 to 1.6, and it predicted the changes between one laboratory's films no better than assuming none. In–Zn and In–Ga–Zn oxides read 0.45 to 0.75, and no oxide of Hf or Zr could be checked. Other temperatures are nearly unchecked, and the cold values can be much lower still, as Si₃N₄'s was at 100 K.", "cautions": ["Some of these results are doubtful; see the notes after them."], "at_300_k_w_per_m_k": 0.813, "along_x_y_and_z_at_300_k_w_per_m_k": [0.751, 0.848, 0.839], "by_temperature_w_per_m_k": {"100 K": 0.456, "150 K": 0.6, "200 K": 0.698, "250 K": 0.766, "300 K": 0.813, "400 K": 0.87, "500 K": 0.9, "600 K": 0.918}, "notes_on_the_results": {"cautions": ["In this cell, the Bragg reflections are near or over our limit for a glass, so there may be some crystalline order."]}}, "dielectric_response": {"method": "Perturbation theory in r²SCAN+rVV10 by our DFT code, on a shifted 2×2×2 mesh, with the ions' part from the harmonic modes at Γ. One soft mode can dominate that part in a cell.", "known_error": "These weren't themselves checked against measurements. In 356 oxide cells both constants were a median 2% above those of a method in VASP, whose static constant erred by about 25% against measured oxides. That one was 1.6 to 1.8 times too high for five of nine films with much La or Zr, and only 0.4 to 0.6 of the four highest measured constants, those of Nb₂O₅, SrTa₂O₆, LaLuO₃ and a bismuth borate.", "electronic_dielectric_constant": 4.13, "static_dielectric_constant": 15.1, "mean_born_charges_e": {"Ga": 2.98, "O": -2.05, "Sn": 3.92, "Zn": 2.17}}, "run_times": ["r²SCAN+rVV10 relaxation, perturbation theory with a field and Allen–Feldman sums in our DFT code (97 atoms): 576 s on 16 vCPUs (AMD EPYC)."]}